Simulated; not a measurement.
{"formula": "SrCa4Al5Sn", "space_group": "P-6m2", "property": "Mössbauer parameters", "of": {"nucleus": "119Sn"}, "method": {"name": "r²SCAN", "program": "dft", "known_error": "In our tests its isomer shifts missed 27 measured ones by 0.12 mm/s on average, and its splittings were typically a quarter off, and too large for tin(II)."}, "notes": ["The parameters are for atoms at rest. Velocities are for the γ ray of 23.87 keV. The splitting has the sign of eQVzz, for the excited level's tabulated quadrupole moment Q of −132 mb (Stone, IAEA, INDC(NDS)-0833, 2021).", "The isomer shift is against CaSnO₃ or SnO₂, from the density at the nucleus by a straight line that is fitted to the measured shifts of 27 sites. How well it ranks similar crystals hasn't been tested.", "Spin–orbit coupling is left out, which can move the gradients at and beside Sn. In our tests it moved some heavy elements' by next to nothing, and Bi's in Bi₂Se₃ by over half."], "values": {"sites": {"Sn": {"isomer_shift_mm_per_s": 2.01, "quadrupole_splitting_mm_per_s": -0.67, "Vzz_1e21_V_per_m2": 8.04, "asymmetry": 0, "Vzz_axis": "along c (towards a neighbouring Ca)"}}}, "structure": {"cell": {"a": 5.617, "c": 10.535}, "sites": [["Sr", "1a", 0, 0, 0], ["Ca", "2h", "1/3", "2/3", 0.3275], ["Ca", "2i", "2/3", "1/3", 0.1949], ["Al", "2g", 0, 0, 0.3011], ["Al", "3k", 0.8287, 0.1713, 0.5], ["Sn", "1c", "1/3", "2/3", 0]], "relaxed_in": "r²SCAN", "starting_structure": "a calculated one from the Open Quantum Materials Database"}, "ground_state": {"method": "r²SCAN", "program": "dft", "energy_above_hull_meV_per_atom": 59, "magnetic_order": "none"}, "notes_on_the_results": {"notes": ["By Löwdin's projections, Sn's valence shell holds 1.42 s and 3.27 p electrons, of which the p orbital along the axis of Vzz holds 1.02 electrons, and the two across it 1.12 each on average. These counts move charge from anions to cations, so they compare only between sites with like neighbours, and to about 0.03 electron. In our tests an imbalance of under 0.2 electron followed the gradient poorly. In a few test crystals an s electron was worth about +3.6 mm/s of shift, and a p electron −0.4."]}, "run_times": {"this_property": ["r²SCAN single point with electric field gradients (11 atoms, 864 k-points): 9 s on 16 vCPUs (AMD EPYC).", "r²SCAN single point with electric field gradients (11 atoms, 405 k-points): 16 s on 4 vCPUs (AMD EPYC).", "r²SCAN single point (11 atoms, 405 k-points): 20 s on 4 vCPUs (AMD EPYC).", "Together these used 4.8 vCPU-minutes."]}}